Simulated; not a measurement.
{"formula": "C4H12CuN10O2", "space_group": "P2_1/c", "property": "magnetic ground state among collinear orders", "method": {"name": "r²SCAN+rVV10", "program": "dft", "known_error": "On insulators without a U in our tests, it told rightly whether a magnet has a net moment or is an antiferromagnet in 124 of 135, missed measured ordered moments by 0.4 μB on average, and gave an order to 9 of 22 that really have none. Its competing phases and elements may have used one too. Put on one zero, their energies agreed within 0.13 meV per atom in nine of ten, but about one magnetic run in fifty ended in another state."}, "notes": ["The moments are spins alone, and a site's is that within a sphere whose radius is about 0.4 of its atom's shortest bond.", "A label such as N2 counts that element's sites, in the structure's order.", "Without a U, the gap in r²SCAN+rVV10 of a compound with moments on an open d shell can be several times too narrow."], "caution": "Some of these results are doubtful; see the notes after them.", "structure": {"cell": {"a": 6.795, "b": 8.751, "c": 8.979, "beta": 108.06}, "sites": [["Cu", "2a", 0, 0, 0], ["C", "4e", 0.017, 0.2105, 0.7682], ["C", "4e", 0.2219, 0.2329, 0.888], ["O", "4e", 0.3923, 0.5483, 0.2234], ["N", "4e", 0.0608, 0.7288, 0.3731], ["N", "4e", 0.1173, 0.6122, 0.7032], ["N", "4e", 0.2498, 0.7087, 0.9318], ["N", "4e", 0.2671, 0.0902, 0.9798], ["N", "4e", 0.2833, 0.6133, 0.8304], ["H", "4e", 0.2151, 0.1727, 0.466], ["H", "4e", 0.3407, 0.2597, 0.8333], ["H", "4e", 0.3165, 0.012, 0.9146], ["H", "4e", 0.383, 0.1056, 0.0833], ["H", "4e", 0.3374, 0.6205, 0.1376], ["H", "4e", 0.4917, 0.0133, 0.6893]], "relaxed_in": "r²SCAN+rVV10", "starting_structure": "a measured one from the Crystallography Open Database"}, "values": {"magnetic_order": "ferromagnetic", "kind_of_order_is_decided_in_this_method": false, "net_moment_μB_per_formula_unit": 1.0, "magnetisation_T": 0.046, "site_moments_μB": {"Cu": 0.66, "N2": 0.05, "N4": 0.03}, "list_of_orders": [{"order": "spins opposed in none of the Cu–Cu pairs at 6.27 Å and all at 6.79 Å", "energy_meV_per_magnetic_atom": -0.1}, {"order": "parallel spins", "energy_meV_per_magnetic_atom": 0}, {"order": "spins opposed in half of the Cu–Cu pairs at 6.27 Å and all at 6.79 Å", "energy_meV_per_magnetic_atom": 0.5}, {"order": "spins opposed in half of the Cu–Cu pairs at 6.27 Å and none at 6.79 Å", "energy_meV_per_magnetic_atom": 0.6}, {"order": "spins opposed in all of the Cu–Cu pairs at 6.27 Å and all at 6.79 Å", "energy_meV_per_magnetic_atom": 1.1}]}, "ground_state": {"method": "r²SCAN+rVV10", "program": "dft", "energy_above_hull_meV_per_atom": 204}, "notes_on_the_results": {"notes": ["By their coarse meshes of k-points, the list's energies can be several meV off.", "Its volume ends 6% smaller than in the measured structure from which it began. The calculation leaves out thermal and zero-point expansion.", "The magnetic order is undecided, since the lowest states are too close to rank with confidence. One of them has opposed spins and no net moment, and the values are for another.", "No state is clearly lower than this one, of those found from seven collinear starts. The list's distances and energies, per Cu, are from rougher runs with fewer k-points, on the structure relaxed from parallel spins. With the full k-points, and relaxed only where that promised a gain, the best other state lies 0.1 meV per Cu lower. That is so slight that parallel spins are shown by convention. The list leaves out further states, from +1.3 up."]}}